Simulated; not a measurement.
{"formula": "In2Ga5", "space_group": "C2/m", "property": "orbital make-up of the electronic states", "method": {"name": "r²SCAN, with Löwdin's projections of the states", "program": "our DFT code", "known_error": "In our tests on 61 crystals, our DFT code and VASP agreed within 0.05 eV on a centre and 1 point on a share nine times in ten, but another choice of orbitals often changes a share by 10 to 60% of itself, and typically moves a centre by 0.1 eV, or by 0.3 for an early metal's d and 0.7 for a metal's p."}, "notes": ["Our DFT code projects the states on free atoms' orbitals, made orthogonal by Löwdin's method, and our own script averages over energy, so counts and shares are approximate.", "A shell's centre is the mean energy of the middle 80% of its filled states, over all its element's atoms, and its marks are the means around their 10% and 90% points. Its count includes its share of the bonds, so a formally empty shell has one too.", "Energies are from the Fermi level, and states are counted down to −17 eV. A shell may have gaps between its marks, so its centre is a mean and needn't be a level. Weight in a distant band can pull a mark far out, and the centre too.", "Densities of states are of both spins, and are converged to about 5%, except beside narrow peaks and in dips. Those at the Fermi level are averaged over about 0.1 eV, so beside a steep edge they take in its tail.", "The rest of the states lies in shells that aren't named, such as most elements' outer s, or in no orbital, as between the atoms.", "These states are calculated without spin–orbit coupling, which would split In 5p."], "values": {"filled_shells": {"In 5s": {"electrons_per_atom": 1.2, "centre_eV": -4.49, "lower_mark_eV": -8.6, "upper_mark_eV": -1.1}, "In 5p": {"electrons_per_atom": 1.5, "centre_eV": -3.82, "lower_mark_eV": -9.2, "upper_mark_eV": -0.5}, "Ga 4s": {"electrons_per_atom": 1.1, "centre_eV": -6.11, "lower_mark_eV": -10.0, "upper_mark_eV": -1.8}, "Ga 4p": {"electrons_per_atom": 2.0, "centre_eV": -3.82, "lower_mark_eV": -8.6, "upper_mark_eV": -0.7}}, "states_at_the_fermi_level_per_eV_per_atom": 0.35, "mean_states_per_eV_per_atom_in_ranges_from_the_fermi_level": {"−1.5 to 0 eV": 0.38, "−0.3 to 0 eV": 0.34, "0 to 0.3 eV": 0.36, "0 to 1.5 eV": 0.39}, "shares_at_the_fermi_level_percent": {"Ga 4p": 51, "In 5p": 23, "Ga 4s": 15, "In 5s": 9, "the rest": 2}, "states_at_the_fermi_level_per_eV_per_atom_of_its_element": {"In 5s": 0.11, "In 5p": 0.28, "Ga 4s": 0.074, "Ga 4p": 0.25}}, "structure": {"cell": {"a": 11.651, "b": 4.226, "c": 7.117, "beta": 122.74}, "sites": [["In", "4i", 0.374, 0, 0.6674], ["Ga", "2a", 0, 0, 0], ["Ga", "4i", 0.0881, 0, 0.7121], ["Ga", "4i", 0.2624, 0, 0.1798]], "relaxed_in": "r²SCAN", "starting_structure": "a calculated one from the Alexandria database"}, "ground_state": {"method": "r²SCAN", "program": "our DFT code", "energy_above_hull_meV_per_atom": 51, "magnetic_order": "none"}, "notes_on_the_results": {"notes": ["Within 1.5 eV of the Fermi level the density of states, per eV and atom and averaged over about 0.1 eV, is highest (0.43) at +1.05 eV. Within 1.5 eV of the Fermi level it is lowest (0.34) at −0.25 eV."]}, "run_times": {"this_property": ["Our DFT code, r²SCAN single point with density of states (7 atoms, 10×10×10 k-mesh, 18×18×18 k-mesh for the density of states): 57 s on 16 vCPUs (AMD EPYC)."]}}